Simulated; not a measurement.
{"formula": "La3NbO7", "space_group": "Cmcm", "property": "elastic stiffness", "method": {"name": "r²SCAN, from the stresses under strains of about 1% with the atoms relaxed, at 0 K", "program": "dft", "known_error": "In our tests of r²SCAN on semiconductors and insulators without moments, the bulk modulus was typically 6% from the measured one (167 crystals), and the shear modulus 4%, mostly too high (57)."}, "notes": ["The constants are the independent ones, in Voigt's notation, with x along a and y in the plane of a and b.", "The first three moduli are a polycrystal's, as Hill's means of Reuss's and Voigt's bounds, and they give the sound speeds and the Debye temperature. The hydrostatic bulk modulus is a single crystal's, in the limit of zero pressure. The minimum conductivity is Cahill's estimate of what vibrations alone would carry in the same solid fully disordered, at high temperature, and isn't the crystal's.", "An elastically stable crystal can still have unstable vibrations.", "The remaining notes are on the crystal's structure and ground state.", "A measured crystal that otherwise matches it is reported with a distortion to a lower symmetry, which the calculated one lacks.", "In a wide-gap oxide of Ti, V, Nb, Ta, Mo or W, the gap in r²SCAN is typically 0 to 15% below the measured edge of absorption, by our tests."], "structure": {"cell": {"a": 11.194, "b": 7.56, "c": 7.785}, "sites": [["La", "4a", 0, 0, 0], ["La", "8g", 0.2257, 0.3004, 0.25], ["Nb", "4b", 0, 0.5, 0], ["O", "4c", 0, 0.435, 0.25], ["O", "8g", 0.1301, 0.0254, 0.25], ["O", "16h", 0.1244, 0.3149, 0.534]], "relaxed_in": "r²SCAN", "starting_structure": "a calculated one from the Materials Project"}, "values": {"bulk_modulus_GPa": 129, "shear_modulus_GPa": 70.2, "young_modulus_GPa": 178, "poisson_ratio": 0.27, "elastically_stable": true, "elastic_constants_GPa": {"C11": 259, "C12": 95.3, "C13": 117, "C22": 174, "C23": 51.3, "C33": 251, "C44": 61.7, "C55": 90.1, "C66": 66.9}, "density_g_per_cm3": 6.27, "hydrostatic_bulk_modulus_GPa": 124, "bulk_modulus_bounds_GPa": [124, 135], "shear_modulus_bounds_GPa": [68.6, 71.8], "universal_anisotropy_index": 0.32, "bulk_over_shear_modulus": 1.84, "young_moduli_along_x_y_z_GPa": [173, 139, 198], "linear_compressibilities_along_x_y_z_per_TPa": [1.09, 4.38, 2.58], "longitudinal_sound_speed_km_per_s": 5.96, "transverse_sound_speed_km_per_s": 3.35, "mean_sound_speed_km_per_s": 3.72, "debye_temperature_K": 450, "minimum_lattice_thermal_conductivity_W_per_m_K": 1.2}, "measured": ["Measured: Poisson's ratio 0.267 (polycrystal, 97.3% dense, ultrasonic pulse-echo)."], "ground_state": {"method": "r²SCAN", "program": "dft", "energy_above_hull_meV_per_atom": 0, "magnetic_order": "none"}, "run_times": {"this_property": ["r²SCAN relaxation in a fixed cell for the elastic constants, 7 runs (22 atoms, 60 k-points): from 26 s to 80 s (both of those: 6 steps) on 16 vCPUs (AMD EPYC), summing to 5.2 min."]}}